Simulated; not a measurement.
{"formula": "Ag2HgOCl2", "space_group": "Cmc2_1", "property": "refractive index and optical absorption", "method": {"name": "r²SCAN by independent particles, moved to HSE06's gap, without excitons, local fields, phonons or spin–orbit coupling", "program": "dft", "known_error": "In our tests on 54 crystals with direct gaps over 1.2 eV, it missed the refractive index measured below the gap by 3% on average, while Abbe numbers were about a quarter too high, and absorption near the edge was often only half the measured."}, "notes": ["If p, d or f levels of Hg form a band edge, spin–orbit coupling mixes them, which can brighten a weak or forbidden transition, though not one that parity forbids, and can shrink the spread between polarisations.", "The onsets share the error of HSE06's gap. In our tests on 80 compounds of Cu or Ag, HSE06 missed the measured gap by 0.35 eV on average, and was usually too narrow.", "The remaining notes are on the crystal's structure and ground state.", "r²SCAN puts Cu's and Ag's filled d levels too high, so such a compound's gap is typically 1 to 2 eV too narrow, and can close."], "values": {"refractive_index_at_long_wavelengths": 2.04, "electronic_permittivity": 4.17, "refractive_index_at_589_nm": 2.15, "refractive_index_at_589_nm_by_polarisation": {"along a": 2.06, "along b": 2.23, "along c": 2.17}, "birefringence_at_long_wavelengths": 0.147, "birefringence_at_589_nm": 0.173, "abbe_number": null, "onset_of_direct_absorption_at_1_per_μm_eV": 2.51, "onset_above_band_gap_eV": 0.49, "onset_of_direct_absorption_at_10_per_μm_eV": 3.68, "direct_absorption_at_589_nm_per_μm": 0, "efficiency_of_an_ideal_solar_cell_0.5_μm_thick_by_direct_absorption_percent": 9.7}, "structure": {"cell": {"a": 11.243, "b": 7.291, "c": 6.546}, "sites": [["Ag", "8b", 0.1363, 0.0996, 0], ["Hg", "4a", 0, 0.4875, 0.3262], ["O", "4a", 0, 0.3369, 0.0675], ["Cl", "8b", 0.165, 0.219, 0.6182]], "relaxed_in": "r²SCAN", "starting_structure": "a calculated one, made by putting other elements into a structure from the Materials Project or the Crystallography Open Database and relaxing it with the learned potential PET-OMat"}, "ground_state": {"method": "r²SCAN", "program": "dft", "energy_above_hull_meV_per_atom": 34, "magnetic_order": "none"}, "notes_on_the_results": {"notes": ["Every transition is moved up by 1.04 eV, which makes the least direct gap 2.35 eV, as in HSE06. The band gap in HSE06 is 2.02 eV, and without phonons nothing is absorbed between the two.", "The transition across r²SCAN's least direct gap, at Γ, is forbidden or nearly so: its Kane energy 2|p|²/m is under 0.01 eV. No transition at that point up to 3.0 eV higher has a mean Kane energy of 1 eV.", "Some polarisation reaches 1 per μm at 2.49 eV, and at 2.59 eV all of them do, a spread of 0.10 eV. By axis, it is first reached at 2.49 eV along a, 2.51 eV along b and 2.59 eV along c.", "Up to 9 eV, the mean ε₂, smoothed by 0.1 eV, has peaks of 1.9 at 4.8 eV and 4.0 at 6.6 eV.", "The mean index rises by 0.1703 from 656 to 486 nm, for an Abbe number of 6.8, which doesn't count, since the crystal absorbs at or near those wavelengths.", "Sunlight (AM1.5G) offers 14.2 mA/cm² above the band gap of 2.02 eV, of which a film 500 nm thick on a mirror, with no reflection at its front, absorbs 6.2 by direct transitions. With only the radiative loss of a perfect absorber with that gap, a film's efficiency would be 9.7%. With so indirect a gap a real film also absorbs with a phonon's help, as silicon does, and could be far more efficient."]}, "run_times": {"this_property": ["HSE06 single point (12 atoms, 64 k-points): 38 s on 16 vCPUs (Intel Xeon).", "r²SCAN single point with independent-particle optics (12 atoms, 72 k-points, 36-point k-mesh for the optics, 129 bands, k·p interpolation between the k-points): 67 s on 4 vCPUs (Intel Xeon).", "r²SCAN single point with independent-particle optics (12 atoms, 72 k-points, 1 k-point for the optics, 18 empty bands): 29 s on 4 vCPUs (Intel Xeon).", "Together these used 17 vCPU-minutes."]}}